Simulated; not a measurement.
{"formula": "Cu3TaTeS3", "space_group": "R3m", "property": "dielectric response", "method": {"name": "r²SCAN perturbation theory, at 0 K", "program": "dft", "known_error": "In our tests against measurements, in r²SCAN, electronic permittivities over 5, in transition metals' compounds, were typically 16% too high (12 crystals), and static ones under 20 in those compounds were 13% off (10, mostly measured at room temperature)."}, "notes": ["Our six compounds of Cu had electronic permittivities 15 to 38% too high.", "The indices and the reflectance, at normal incidence, hold well below the gap and above the vibrations, and the polarisability is by Clausius and Mossotti's relation. A single permittivity is a mean over directions, and the single index and the reflectance follow from the mean electronic permittivity. The principal indices are listed lowest first, and the birefringence is their spread.", "Tensors have x along a and y in the plane of a and b, and a Born tensor is that of the atom at its site's listed position, with a row for each direction of the field.", "The listed frequencies are harmonic, at Γ and transverse, with each degenerate set given once. Stability away from Γ wasn't calculated.", "The static permittivity is for a cell that keeps its shape, so it leaves out any part from a piezoelectric strain.", "The values leave out spin–orbit coupling.", "The remaining notes are on the crystal's structure and ground state.", "r²SCAN puts Cu's and Ag's filled d levels too high, so such a compound's gap is typically 0.6 to 1.1 eV too narrow, and can close."], "caution": "Some of these results are doubtful; see the notes after them.", "values": {"static_permittivity": 6.82, "electronic_permittivity": 6.53, "ionic_permittivity": 0.3, "refractive_index": 2.55, "principal_refractive_indices": [2.542, 2.542, 2.579], "birefringence": 0.036, "reflectance_below_the_gap": 0.191, "electronic_polarisability_Å3_per_formula_unit": 27.3, "static_permittivity_tensor": [[6.8, 0, 0], [0, 6.8, 0], [0, 0, 6.86]], "electronic_permittivity_tensor": [[6.46, 0, 0], [0, 6.46, 0], [0, 0, 6.65]], "born_charges_e": [{"site": "Cu", "mean": 0.29, "tensor": [[0.28, 0.05, 0.16], [0.05, 0.34, -0.09], [0.14, -0.08, 0.23]]}, {"site": "Ta", "mean": 1.99, "tensor": [[2.08, 0, 0], [0, 2.08, 0], [0, 0, 1.8]]}, {"site": "Te", "mean": -0.35, "tensor": [[0.01, 0, 0], [0, 0.01, 0], [0, 0, -1.07]]}, {"site": "S", "mean": -0.83, "tensor": [[-1.3, 0.51, -0.48], [0.51, -0.72, 0.28], [-0.49, 0.28, -0.48]]}], "infrared_active_frequencies_cm-1": [79, 114, 124, 143, 147, 167, 229, 234, 258, 260, 410, 417], "permittivity_that_each_adds": [0.01, 0.0, 0.0, 0.0, 0.0, 0.01, 0.01, 0.02, 0.02, 0.01, 0.18, 0.03], "other_optical_frequencies_cm-1": [84, 222], "highest_polar_longitudinal_frequency_cm-1": 420}, "structure": {"cell": {"a": 8.073, "c": 9.37}, "sites": [["Cu", "9b", 0.1631, 0.8369, 0], ["Ta", "3a", 0, 0, 0.1708], ["Te", "3a", 0, 0, 0.4526], ["S", "9b", 0.1788, 0.8212, 0.7524]], "relaxed_in": "r²SCAN", "starting_structure": "a calculated one, made by putting other elements into a structure from the Materials Project or the Crystallography Open Database and relaxing it with the learned potential PET-OMat"}, "ground_state": {"method": "r²SCAN", "program": "dft", "energy_above_hull_meV_per_atom": 0, "magnetic_order": "none"}, "notes_on_the_results": {"notes": ["The k-mesh may be coarse for the vibrations. It wasn't refined further, since a small error in their forces would change the static permittivity by under 4%.", "Of the 0.30 that the ions add to the mean permittivity, 0.18 comes from the vibration at 410 cm⁻¹ (kinetic energy 81% S and 17% Ta) and 0.03 from that at 417 cm⁻¹ (95% S). The polar vibrations' mean frequency, weighted by what each adds and taken over inverse squares, is 324 cm⁻¹. That leaves out those under 147 cm⁻¹, which together add only 0.01.", "The lowest optical vibration's kinetic energy is 63% Cu and 27% Te, and the highest one's 95% S."]}, "run_times": {"this_property": ["r²SCAN DFPT Γ-point phonons, permittivity and Born charges with their ground state (8 atoms, 108 k-points, further k-points of its own for the field's response): 36 s on 16 vCPUs (AMD EPYC)."]}}